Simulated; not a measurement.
{"formula": "RbSr2Ta3O10", "space_group": "P4/mmm", "property": "orbital make-up of the electronic states", "method": {"name": "r²SCAN, with Löwdin's projections of the states", "program": "our DFT code", "known_error": "In our tests on 61 crystals, our DFT code and VASP agreed within 0.05 eV on a centre and 1 point on a share nine times in ten, but another choice of orbitals often changes a share by 10 to 60% of itself, and typically moves a centre by 0.1 eV, or by 0.3 for an early metal's d and 0.7 for a metal's p."}, "notes": ["Our DFT code projects the states on free atoms' orbitals, made orthogonal by Löwdin's method, and our own script averages over energy, so counts and shares are approximate.", "A shell's centre is the mean energy of the middle 80% of its filled states, over all its element's atoms, and its marks are the means around their 10% and 90% points. Its count includes its share of the bonds, so a formally empty shell has one too.", "What a shell has below the lowest energy that is counted, as in the 2s bands of N, O and F, is left out, so its count can be short.", "Energies are from the valence-band top, and states are counted down to −12 eV, or −17 for Rb 4p. A shell may have gaps between its marks, so its centre is a mean and needn't be a level. Weight in a distant band can pull a mark far out, and the centre too.", "The shares of the highest filled and the lowest empty state are means over any states that are degenerate with them. Those within 0.3 eV can differ, since a flatter band nearby can outweigh that state.", "The rest of the states lies in shells that aren't named, such as most elements' outer s, or in no orbital, as between the atoms. Most metals' empty p shells aren't projected on, so their neighbours' counts and shares take in part of that weight.", "The empty d shell of Sr is projected on for the shares, and not for the counts.", "The d shell of Sr is wide enough to take in part of the neighbours' states, so its weight in the filled states can be too high.", "These states are calculated without spin–orbit coupling, which would split Rb 4p and Ta 5d.", "The remaining notes are on the crystal's structure and ground state.", "The gap in r²SCAN is typically 20 to 30% too narrow, by our tests."], "values": {"filled_shells": {"Rb 4p": {"electrons_per_atom": 6.0, "centre_eV": -8.64, "lower_mark_eV": -8.8, "upper_mark_eV": -8.4}, "Ta 5d": {"electrons_per_atom": 2.4, "centre_eV": -3.43, "lower_mark_eV": -4.9, "upper_mark_eV": -1.5}, "O 2p": {"electrons_per_atom": 5.0, "centre_eV": -2.08, "lower_mark_eV": -4.4, "upper_mark_eV": -0.5}}, "shares_within_0.3_eV_of_the_valence_band_top_percent": {"O 2p": 97, "Sr 4d": 1, "Ta 5d": 1, "the rest": 1}, "shares_within_0.3_eV_of_the_conduction_band_bottom_percent": {"Ta 5d": 94, "O 2p": 3, "Sr 4d": 2, "the rest": 1}, "shares_of_the_highest_filled_state_percent": {"O 2p": 99, "the rest": 1}, "shares_of_the_lowest_empty_state_percent": {"Ta 5d": 98, "Sr 4d": 2}}, "structure": {"cell": {"a": 3.925, "c": 15.313}, "sites": [["Rb", "1a", 0, 0, 0], ["Sr", "2g", 0, 0, 0.3539], ["Ta", "1d", 0.5, 0.5, 0.5], ["Ta", "2h", 0.5, 0.5, 0.2145], ["O", "2e", 0, 0.5, 0.5], ["O", "2h", 0.5, 0.5, 0.0989], ["O", "2h", 0.5, 0.5, 0.3722], ["O", "4i", 0, 0.5, 0.2415]], "relaxed_in": "r²SCAN", "starting_structure": "a calculated one, made by putting other elements into a structure from the Materials Project or the Crystallography Open Database and relaxing it with the learned potential PET-OMat"}, "ground_state": {"method": "r²SCAN", "program": "our DFT code", "energy_above_hull_meV_per_atom": 7, "magnetic_order": "none"}, "notes_on_the_results": {"notes": ["The highest energy at which Rb 4p holds most of the states is −8.33 eV, and the next band begins 2.20 eV above that."]}, "run_times": {"this_property": ["Our DFT code, r²SCAN single point with density of states, 2 runs (16 atoms, 147 k-points, 784-point k-mesh for the density of states): 16 to 18 s each on 16 vCPUs (AMD EPYC).", "Of these, the runs added for the analysis of the shells (methods run: r²SCAN) used 4.8 vCPU-minutes.", "Of these, the runs added for the analysis of the band edges (methods run: r²SCAN) used 4.3 vCPU-minutes.", "A calculation may also rest on runs that weren't added for it."]}}